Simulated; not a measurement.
{"formula": "C8H5NO", "space_group": "P2_1/c", "property": "orbital make-up of the electronic states", "method": {"name": "r²SCAN+rVV10, with Löwdin's projections of the states", "program": "our DFT code", "known_error": "In our tests on 61 crystals, our DFT code and VASP agreed within 0.05 eV on a centre and 1 point on a share nine times in ten, but another choice of orbitals often changes a share by 10 to 60% of itself, and typically moves a centre by 0.1 eV, or by 0.3 for an early metal's d and 0.7 for a metal's p."}, "notes": ["Our DFT code projects the states on free atoms' orbitals, made orthogonal by Löwdin's method, and our own script averages over energy, so counts and shares are approximate.", "A shell's centre is the mean energy of the middle 80% of its filled states, over all its element's atoms, and its marks are the means around their 10% and 90% points. Its count includes its share of the bonds, so a formally empty shell has one too.", "What a shell has below the lowest energy that is counted, as in the 2s bands of N, O and F, is left out, so its count can be short.", "Energies are from the valence-band top, and states are counted down to −12 eV. A shell may have gaps between its marks, so its centre is a mean and needn't be a level. Weight in a distant band can pull a mark far out, and the centre too.", "The shares of the highest filled and the lowest empty state are means over any states that are degenerate with them. Those within 0.3 eV can differ, since a flatter band nearby can outweigh that state.", "The rest of the states lies in shells that aren't named, such as most elements' outer s, or in no orbital, as between the atoms.", "The remaining notes are on the crystal's structure and ground state.", "In a crystal of molecules, the gap in r²SCAN+rVV10 was typically 35 to 45% narrower than by G₀W₀ in our tests."], "values": {"filled_shells": {"C 2p": {"electrons_per_atom": 2.7, "centre_eV": -4.61, "lower_mark_eV": -9.6, "upper_mark_eV": -0.9}, "H 1s": {"electrons_per_atom": 0.7, "centre_eV": -5.49, "lower_mark_eV": -9.9, "upper_mark_eV": -2.1}, "O 2p": {"electrons_per_atom": 4.6, "centre_eV": -3.13, "lower_mark_eV": -6.3, "upper_mark_eV": -0.1}, "N 2p": {"electrons_per_atom": 3.5, "centre_eV": -2.83, "lower_mark_eV": -4.0, "upper_mark_eV": -1.2}}, "shares_within_0.3_eV_of_the_valence_band_top_percent": {"O 2p": 64, "C 2p": 18, "H 1s": 10, "N 2p": 4, "the rest": 3}, "shares_within_0.3_eV_of_the_conduction_band_bottom_percent": {"C 2p": 73, "O 2p": 15, "N 2p": 8, "the rest": 3}, "shares_of_the_highest_filled_state_percent": {"O 2p": 62, "C 2p": 19, "H 1s": 10, "N 2p": 5, "the rest": 3}, "shares_of_the_lowest_empty_state_percent": {"C 2p": 74, "O 2p": 15, "N 2p": 9, "the rest": 3}}, "structure": {"cell": {"a": 3.67, "b": 15.301, "c": 10.488, "beta": 92.13}, "sites": [["C", "4e", 0.0033, 0.1897, 0.2603], ["C", "4e", 0.0492, 0.0331, 0.2955], ["C", "4e", 0.0744, 0.2192, 0.7974], ["C", "4e", 0.1158, 0.1183, 0.3373], ["C", "4e", 0.1233, 0.5186, 0.323], ["C", "4e", 0.1731, 0.6737, 0.3572], ["C", "4e", 0.2322, 0.5887, 0.3996], ["C", "4e", 0.291, 0.129, 0.4596], ["H", "4e", 0.0705, 0.6705, 0.7632], ["H", "4e", 0.1355, 0.5213, 0.8554], ["H", "4e", 0.175, 0.048, 0.8544], ["H", "4e", 0.2628, 0.7286, 0.4157], ["H", "4e", 0.3677, 0.5782, 0.4918], ["O", "4e", 0.2796, 0.1975, 0.8858], ["N", "4e", 0.4299, 0.1293, 0.5606]], "relaxed_in": "r²SCAN+rVV10", "starting_structure": "a measured one from the Crystallography Open Database"}, "ground_state": {"method": "r²SCAN+rVV10", "program": "our DFT code", "energy_above_hull_meV_per_atom": 297, "magnetic_order": "none"}, "notes_on_the_results": {"notes": ["The remaining notes are on the crystal's structure and ground state.", "Its volume ends 7% smaller than in the measured structure from which it began. The calculation leaves out thermal and zero-point expansion."]}, "run_times": {"this_property": ["Our DFT code, r²SCAN+rVV10 single point with density of states (60 atoms, 63 k-points, 360-point k-mesh for the density of states): 88 s on 16 vCPUs (AMD EPYC)."]}}